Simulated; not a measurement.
{"formula": "Rb2GeBr6", "space_group": "Fm-3m", "property": "relaxed structure and formation energy", "method": {"name": "r²SCAN+rVV10", "program": "dft"}, "notes": ["A learned potential took the relaxation's first steps, and DFT finished it. No distortion of lower symmetry was looked for, except any that an order of spins or orbitals brings, so the crystal may be unstable against one.", "The hull is built from a list of measured and predicted phases of these elements, in the same method. Most of those were relaxed by a learned potential and then loosely by DFT, which in a few left the potential's cell as it was.", "The formation energy is relative to bcc Rb, diamond Ge and solid Br₂.", "Our list of phases has no other structure of this formula, so none was compared."], "caution": "Some of these results are doubtful; see the notes after them.", "structure": {"cell": {"a": 10.384}, "sites": [["Rb", "8c", 0.25, 0.25, 0.25], ["Ge", "4a", 0, 0, 0], ["Br", "24e", 0.2398, 0, 0]], "relaxed_in": "r²SCAN+rVV10", "before_relaxation": {"source": "a calculated one from the Alexandria database", "space_group": "Fm-3m", "cell": {"a": 10.778}, "sites": [["Rb", "8c", 0.25, 0.25, 0.25], ["Ge", "4a", 0, 0, 0], ["Br", "24e", 0.2342, 0, 0]]}}, "values": {"formation_energy_eV_per_atom": -1.258, "energy_above_hull_meV_per_atom": 0, "cohesive_energy_eV_per_atom": 2.88, "band_gap_eV": 0.88, "gap_is_direct": true, "least_direct_gap_eV": 0.88, "density_g_per_cm3": 4.29, "volume_Å3_per_atom": 31.11, "magnetic_order": "none", "dimensions_of_bonding": 3, "is_polar": false, "nearest_neighbours_Å": {"Ge–Br": 2.49, "Rb–Br": 3.67}, "neighbours": {"Rb": "12 Br at 3.67 Å [RbBr₁₂ cuboctahedron]", "Ge": "6 Br at 2.49 Å [GeBr₆ octahedron]", "Br": "1 Ge at 2.49 Å and 4 Rb at 3.67 Å"}, "lowest_mixture_of_other_formulas": [{"formula": "GeBr4", "space_group": "Pa-3", "share_of_atoms": 0.556, "formation_energy_eV_per_atom": -0.67, "structure_is_from": "the Materials Project"}, {"formula": "RbBr", "space_group": "Pm-3m", "share_of_atoms": 0.444, "formation_energy_eV_per_atom": -1.985, "structure_is_from": "the Materials Project"}], "energy_above_that_mixture_meV_per_atom": -4}, "notes_on_the_results": {"notes": ["The RbBr in the mixture lies 3 meV per atom below its usual form, which is in space group Fm-3m (COD 9009737).", "The relaxed crystal is itself among the listed phases, one built by analogy with a form of Rb₂SnBr₆.", "No moments survive from a start with parallel spins.", "The band gap is direct, at Γ.", "At its size, the gap in r²SCAN+rVV10 is typically 20 to 40% too narrow, by our tests, and can be under half the real one."], "on_the_method": {"known_error": "On compounds with a large volume per atom in our tests, it missed measured formation enthalpies by 0.06 eV per atom and volumes by 1.7% on average. Its competing phases and elements may have used any of our builds. Put on one zero, their energies agreed within 0.13 meV per atom in nine of ten, but about one magnetic run in fifty ended in another state."}}, "run_times": {"relaxation_and_ground_state": ["The learned potential PET-MAD, first guess at the structure, which DFT may not use (9 atoms): 13 s on 4 vCPUs (AMD EPYC).", "r²SCAN+rVV10 single point, 2 runs (9 atoms): 5 s (3×3×3 k-mesh, spin-polarised) and 5 s (5×5×5 k-mesh) on 4 vCPUs (AMD EPYC).", "r²SCAN+rVV10 relaxation (9 atoms, 4×4×4 k-mesh, 5 steps): 9 s on 4 vCPUs (Intel Xeon).", "r²SCAN+rVV10 single point with band energies, 2 runs (9 atoms, 5×5×5 k-mesh): 5 s (bands at 2 k-points) and 7 s (bands at 32 k-points) on 4 vCPUs (AMD EPYC).", "Together these used 2.9 vCPU-minutes."]}}